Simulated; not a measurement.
{"material": "amorphous Ge₄₂Se₅₈", "family": "infrared chalcogenide glasses", "design": {"base": "Ge", "second": "Se", "second_percent": 58, "third": null, "third_percent": 0, "fourth": null, "fourth_percent": 0}, "nominal_atomic_percent": {"Ge": 42.0, "Se": 58.0}, "method": "One cell of this glass, which learned potentials quenched from the melt and DFT then relaxed. One cell's values scatter about the glass's. The melts were cooled under a load, which was chosen to bring six trial glasses near their measured densities. So fast a quench leaves more disorder than a real glass has, and the composition may really crystallise or unmix. VASP then calculated the cells in r²SCAN+rVV10 at one k-point, without spin. A cell counts as relaxed if no force is over 0.15 eV/Å. A learned potential proposes how the ions follow a strain or a field, and directions in which it slides are pinned. That can leave one cell's modulus a fifth too high. The moduli are Voigt's averages, an upper bound. Neighbours are counted within 0.4 Å of the sum of their covalent radii but not across four-membered rings, and their means are over the atoms. The mean bond length averages each kind of bond's median. The formation energy is from the elements' crystals and molecules, whose runs had their own cutoff and k-meshes, with no correction. The electrons' responses are plain r²SCAN's. The spectrum is of independent electrons on a finer mesh, with the empty bands raised by HSE06's shift. Tauc's line is fitted where α is 100,000 to 400,000 per cm. The index is at 1550 nm, from that spectrum alone. The index leaves out the defects' absorption, below the Tauc gap or under 0.25 eV in r²SCAN. A nearly gapless cell's index can be a fifth from the others'.", "check_against_measurements": {"summary": "Against measurements on chalcogenide films and glasses, this method's mean error, and its root-mean-square error in a change, were: density 3% low and 4% (32 cases, and 1 with no value); Young's modulus 14% low and 20% (32 cases); index 7% high and 11% (18 cases); dielectric constant κ 4% high and 24% (8 cases, and 2 with no value); Tauc gap 22% low and 29% (27 cases). Over amorphous materials of all sorts, they were 1% high and 2% for 50 bond lengths, and 1% high and 13% for 53 coordination numbers. Between like materials the Tauc gap did no better than predicting no change. There were too few cases to judge dielectric constant κ. No formation energy or thermal conductivity was compared.", "properties": {"density": {"bar": "met", "least_change_taken_as_resolved": "10%"}, "Young's modulus": {"bar": "missed, with an error in a change of 20%, against a bar of 13% and 44% for predicting no change", "least_change_taken_as_resolved": "22%"}, "refractive index": {"bar": "missed, with an error in a change of 11%, against a bar of 3.5% and 22% for predicting no change", "least_change_taken_as_resolved": "13%"}, "mean bond length": {"bar": "missed, with an error in a change of 2.7% among films, against a bar of 2% and 22% for predicting no change", "least_change_taken_as_resolved": "4%"}, "mean coordination number": {"bar": "missed, with an error in a change of 13% (15% among films), against a bar of 10% and 69% for predicting no change", "least_change_taken_as_resolved": "17%"}}, "failed": {"Tauc gap, between like materials": "an error in a change of 29%, against a bar of 9% and 24% for predicting no change"}}, "atoms_in_the_cell": {"Ge": 42, "Se": 58}, "density_g_per_cm3": 4.553, "youngs_modulus_gpa": 25.809, "mean_coordination": 2.84, "mean_bond_length_angstrom": 2.432, "formation_energy_ev_per_atom": -0.162, "bulk_modulus_gpa": 19.755, "shear_modulus_gpa": 10.064, "failures": [], "structure_from_the_learned_potential": {"cubic_cell_side_angstrom": 14.046, "positions_angstrom": {"Ge": [[11.478, 5.777, 5.774], [2.61, 11.391, 13.315], [7.274, 8.828, 4.726], [10.395, 1.426, 11.037], [6.087, 1.153, 8.382], [6.997, 4.773, 4.251], [3.546, 12.793, 9.823], [7.136, 6.837, 9.384], [0.15, 2.011, 1.392], [8.924, 3.508, 7.236], [3.878, 3.303, 5.419], [6.179, 11.88, 6.869], [0.489, 7.164, 4.284], [13.882, 4.589, 8.599], [12.727, 11.913, 5.077], [10.905, 9.176, 6.614], [12.187, 1.731, 7.168], [1.521, 0.558, 6.088], [10.168, 2.636, 3.864], [9.397, 10.634, 2.832], [6.185, 12.458, 4.412], [1.069, 4.672, 11.827], [6.884, 0.038, 12.85], [0.644, 10.904, 10.757], [7.429, 6.416, 13.027], [4.511, 6.335, 11.586], [9.546, 9.164, 0.637], [12.67, 4.859, 2.138], [10.081, 12.293, 12.836], [0.745, 10.836, 2.337], [1.355, 9.505, 4.4], [3.498, 13.194, 2.003], [11.053, 9.104, 11.802], [2.223, 7.652, 10.881], [8.505, 0.469, 1.652], [12.296, 9.147, 8.915], [6.956, 9.543, 7.099], [14.018, 0.772, 10.15], [6.722, 3.612, 11.536], [3.818, 6.866, 4.893], [12.619, 2.575, 13.607], [2.04, 1.438, 13.904]], "Se": [[3.936, 12.041, 7.43], [9.305, 1.634, 5.826], [11.815, 10.983, 10.567], [11.05, 4.222, 0.555], [1.131, 13.167, 2.253], [1.96, 5.213, 9.644], [1.025, 6.801, 12.851], [10.709, 11.605, 6.225], [6.728, 10.488, 3.043], [8.848, 9.923, 12.439], [12.953, 3.779, 11.457], [5.521, 1.71, 6.162], [8.976, 9.167, 8.201], [3.827, 5.338, 6.698], [4.108, 1.213, 1.058], [7.58, 13.35, 8.009], [9.477, 8.381, 4.073], [4.503, 1.183, 10.035], [7.934, 1.988, 14.014], [5.432, 4.927, 9.799], [8.781, 5.042, 11.72], [11.727, 0.214, 9.139], [1.814, 13.502, 12.479], [0.685, 8.958, 9.176], [11.811, 0.468, 12.845], [6.353, 8.034, 11.594], [8.232, 7.197, 1.036], [3.514, 9.16, 5.388], [5.519, 5.082, 13.545], [12.627, 7.126, 2.85], [3.253, 10.213, 11.378], [7.553, 5.288, 6.488], [5.368, 8.199, 8.152], [4.443, 11.434, 0.734], [3.833, 12.746, 4.275], [11.327, 7.356, 10.287], [8.847, 4.341, 2.809], [1.09, 12.772, 9.016], [0.613, 2.231, 8.03], [8.755, 13.513, 11.147], [13.828, 6.286, 6.489], [2.331, 6.062, 3.251], [10.698, 0.736, 2.552], [0.438, 10.755, 6.172], [1.861, 2.474, 4.545], [10.961, 4.463, 7.948], [12.452, 11.01, 2.859], [0.893, 9.967, 0.149], [0.731, 4.419, 1.253], [12.318, 3.643, 4.334], [5.099, 3.667, 3.383], [13.191, 0.228, 5.107], [8.195, 12.456, 0.546], [11.771, 8.537, 13.972], [2.792, 3.104, 12.329], [7.964, 2.51, 9.173], [5.982, 6.985, 3.672], [6.832, 0.473, 3.343]]}}, "structure_relaxed_by_dft": {"cubic_cell_side_angstrom": 14.067, "positions_angstrom": {"Ge": [[11.358, 5.806, 5.809], [2.584, 11.453, 13.404], [7.238, 8.842, 4.722], [10.404, 1.322, 10.963], [6.035, 1.219, 8.308], [6.891, 4.778, 4.228], [3.692, 12.854, 9.826], [7.114, 6.791, 9.542], [0.112, 1.976, 1.316], [8.887, 3.519, 7.236], [3.837, 3.312, 5.428], [6.188, 11.876, 6.871], [0.396, 7.217, 4.397], [13.858, 4.531, 8.696], [12.673, 11.989, 5.111], [10.965, 9.205, 6.426], [12.266, 1.722, 7.237], [1.474, 0.492, 6.091], [10.065, 2.639, 3.822], [9.424, 10.652, 2.8], [6.189, 12.495, 4.413], [1.081, 4.798, 11.803], [6.977, 13.917, 12.701], [0.707, 10.921, 10.796], [7.541, 6.355, 13.117], [4.466, 6.223, 11.894], [9.683, 9.168, 0.605], [12.648, 4.876, 2.158], [10.23, 12.189, 12.871], [0.749, 10.928, 2.423], [1.321, 9.551, 4.502], [3.488, 13.35, 2.055], [11.251, 9.047, 11.753], [2.367, 7.767, 10.877], [8.496, 0.368, 1.565], [12.441, 9.168, 8.777], [6.994, 9.52, 7.122], [0.043, 0.755, 10.203], [6.807, 3.582, 11.63], [3.785, 6.899, 4.953], [12.635, 2.639, 13.546], [2.02, 1.501, 13.861]], "Se": [[3.93, 12.058, 7.409], [9.272, 1.645, 5.818], [11.931, 10.967, 10.504], [11.054, 4.23, 0.53], [1.095, 13.289, 2.298], [1.917, 5.278, 9.599], [1.029, 6.93, 12.815], [10.65, 11.665, 6.243], [6.742, 10.523, 3.019], [9.02, 9.853, 12.383], [12.978, 3.879, 11.403], [5.58, 1.781, 6.062], [9.08, 9.008, 8.063], [3.858, 5.34, 6.738], [4.069, 1.327, 1.014], [7.499, 13.386, 8.089], [9.463, 8.423, 4.092], [4.307, 1.328, 9.814], [7.975, 1.832, 13.876], [5.413, 4.93, 9.965], [8.885, 5.022, 11.74], [11.85, 0.103, 9.131], [1.728, 13.543, 12.513], [0.858, 9.034, 9.155], [11.813, 0.526, 12.861], [6.353, 7.962, 11.775], [8.341, 7.225, 1.072], [3.43, 9.138, 5.631], [5.771, 4.895, 13.743], [12.628, 7.163, 2.852], [3.3, 10.172, 11.552], [7.579, 5.336, 6.424], [5.408, 8.265, 8.303], [4.421, 11.57, 0.793], [3.825, 12.846, 4.317], [11.498, 7.349, 10.189], [8.704, 4.292, 2.729], [1.178, 12.819, 9.088], [0.669, 2.19, 8.073], [8.924, 13.312, 11.085], [13.735, 6.255, 6.563], [2.253, 6.131, 3.342], [10.646, 0.722, 2.545], [0.402, 10.9, 6.231], [1.81, 2.459, 4.603], [10.882, 4.528, 7.979], [12.441, 11.08, 2.896], [0.898, 10.02, 0.259], [0.724, 4.367, 1.375], [12.204, 3.669, 4.303], [4.962, 3.695, 3.358], [13.142, 0.285, 5.138], [8.199, 12.361, 0.451], [11.891, 8.461, 13.95], [2.779, 3.167, 12.289], [7.933, 2.517, 9.175], [5.92, 7.009, 3.645], [6.782, 0.442, 3.211]]}}, "run_times": ["melt and quench on a learned NEP in LAMMPS, and an anneal on PET-MAD-S 1.6, 6 runs (100 atoms): 879 to 1,271 s each on 4 vCPUs (AMD EPYC).", "r²SCAN+rVV10 relaxation in VASP, 6 runs (100 atoms): 599 to 1,491 s each on 16 vCPUs (AMD EPYC, Intel Xeon).", "r²SCAN response to a field in VASP, 4 runs (100 atoms): 952 to 1,137 s each on 16 vCPUs (Intel Xeon).", "r²SCAN+rVV10 force constants in VASP, 4 runs (100 atoms): 426 to 960 s each on 16 vCPUs (AMD EPYC, Intel Xeon).", "r²SCAN+rVV10 elastic constants in VASP, 6 runs (100 atoms): 595 to 1,159 s each on 16 vCPUs (AMD EPYC, Intel Xeon).", "HSE06 levels in VASP, 4 runs (100 atoms): 144 to 221 s each on 16 vCPUs (AMD EPYC, Intel Xeon).", "r²SCAN optical spectrum in VASP, 4 runs (100 atoms): 330 to 411 s each on 16 vCPUs (Intel Xeon)."]}